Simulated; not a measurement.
{"formula": "LiBa4Pa3S12", "space_group": "Im-3m", "property": "band gap", "method": {"name": "HSE06, without phonons or spin–orbit coupling, but for the values that name the coupling", "program": "dft", "known_error": "In our three tests on gaps that end in an empty f level, HSE06 without spin–orbit coupling lay 0 to 1.1 eV above the measured optical gap."}, "notes": ["Whether the gap is direct is left open, since the calculated cell is nearly 4 copies of a smaller one, whose bands it folds together.", "The change that spin–orbit coupling makes to the gap is from HSE06 made self-consistent with it.", "The remaining notes are on the crystal's structure and ground state.", "Few compounds of Pa have been made, so a missing competing phase is likelier than usual."], "values": {"band_gap_eV": 2.67, "gap_type": null, "least_direct_gap_eV": null, "band_gap_with_spin_orbit_eV": 2.49}, "structure": {"cell": {"a": 10.348}, "sites": [["Li", "2a", 0, 0, 0], ["Ba", "8c", 0.25, 0.25, 0.25], ["Pa", "6b", 0, 0.5, 0.5], ["S", "12d", 0.25, 0, 0.5], ["S", "12e", 0.2536, 0, 0]], "relaxed_in": "r²SCAN+rVV10", "starting_structure": "a calculated one from the Alexandria database"}, "ground_state": {"method": "r²SCAN+rVV10", "program": "dft", "energy_above_hull_meV_per_atom": 55, "band_gap_eV": 1.92, "band_gap_with_spin_orbit_eV": 1.66, "magnetic_order": "none"}, "run_times": {"this_property": ["HSE06 single point with band energies (20 atoms, 3×3×3 k-mesh, bands at 3 k-points): 3.6 min on 16 vCPUs (Intel Xeon).", "HSE06 single point (20 atoms, 2×2×2 k-mesh): 34 s on 16 vCPUs (Intel Xeon).", "HSE06+SOC single point (20 atoms, 2×2×2 k-mesh): 2.9 min on 16 vCPUs (AMD EPYC).", "Together these used 1.9 vCPU-hours."]}}